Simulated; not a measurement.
{"formula": "La2FeCo3", "space_group": "Cmcm", "property": "Bader charges", "method": {"name": "r²SCAN, with Bader's analysis of the density", "program": "our DFT code", "known_error": "In our tests on over 100 crystals, our DFT code's and VASP's mean charges of an element differed by 0.01 e in the median, and by about 0.3 e at most, in perchlorates, where our DFT code's match a calculation with all the electrons."}, "notes": ["A Bader charge is not an oxidation state: in a salt it's usually smaller, and in an alloy it also counts how the atoms share the space.", "Our own script averages the atoms' charges, and gives any maximum of the density on a bond between two like atoms of a non-metal or metalloid to those atoms.", "Electrons between the atoms, as in an electride, count as an atom's unless the density has a maximum there.", "The remaining notes are on the crystal's structure and ground state.", "r²SCAN puts the magnetic metals Cr, Fe and Co too low in energy beside many of their compounds, so one that has been made can seem unstable, most of all where that element is among its competing phases.", "r²SCAN can give a metal moments that are too large, or that the real one lacks, and can choose the wrong order."], "caution": "The crystal's structure or ground state is in some doubt; see the notes after the results.", "values": {"mean_charges_e": {"La": 1.04, "Fe": -0.19, "Co": -0.63}, "mean_basin_volumes_Å3": {"La": 20.6, "Co": 16.3, "Fe": 14.8}}, "structure": {"cell": {"a": 5.205, "b": 9.893, "c": 8.165}, "sites": [["La", "8f", 0, 0.3338, 0.0559], ["Fe", "4a", 0, 0, 0], ["Co", "4c", 0, 0.8405, 0.25], ["Co", "8g", 0.2301, 0.0789, 0.25]], "relaxed_in": "r²SCAN", "starting_structure": "a guess, made by putting other elements into a known structure and scaling its cell"}, "ground_state": {"method": "r²SCAN", "program": "our DFT code", "energy_above_hull_meV_per_atom": 204, "magnetic_order": "antiferromagnetic"}, "notes_on_the_results": {"notes": ["The remaining notes are on the crystal's structure and ground state.", "The crystal's relaxation began in space group P6_3/mmc with 12 atoms in the primitive cell, and didn't keep that symmetry.", "Against the structure on which the magnetic orders were first compared, the lowest one's relaxation strains the crystal by up to 6.7% and shifts atoms by up to 0.11 Å."]}, "run_times": {"this_property": ["Our DFT code, r²SCAN single point with Bader charges (24 atoms, 224 k-points, spin-polarised): 3.9 min on 16 vCPUs (AMD EPYC)."]}}